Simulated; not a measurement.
{"formula": "Ti2AlC", "space_group": "P6_3/mmc", "property": "the optical frequencies, with the atoms that move in each", "method": {"name": "lattice dynamics at Γ, starting from the crystal as relaxed in r²SCAN", "program": "our DFT code", "run_in": "r²SCAN", "as_run": ["Our DFT code calculated the vibrations at Γ by perturbation theory in r²SCAN, for the relaxed crystal."], "in_general": "The harmonic frequencies at the zone centre of the primitive cell are calculated in the ground state's own method and magnetic order, for a metal or an insulator. They leave out the longitudinal shift, anharmonicity and the rest of the zone, so they can't show that a crystal is stable. Against 15 or more crystals' measurements, r²SCAN's and HSE06's highest frequency was typically 2 or 3% off, more if soft. Our DFT code gives the force constants, or VASP the forces on displaced atoms, from which our own scripts take them. The scripts impose the crystal's symmetry and the acoustic sum rule, and find the modes."}, "notes": ["Our DFT code calculated the vibrations at Γ by perturbation theory in r²SCAN, for the relaxed crystal."], "values": {"lowest_optical_vibration_at_Γ_in_cm⁻¹": 99, "highest_vibration_at_Γ_without_the_longitudinal_shift_in_cm⁻¹": 651}, "structure": {"cell": {"a": 3.055, "c": 13.717}, "sites": [["Ti", "4f", "1/3", "2/3", 0.5834], ["Al", "2c", "1/3", "2/3", 0.25], ["C", "2a", 0, 0, 0]], "relaxed_in": "r²SCAN", "starting_structure": "a calculated one from the Materials Project"}, "notes_on_the_results": {"notes": ["Optical vibrations at Γ in cm⁻¹, each with the element that has the largest share of its kinetic energy: 99 (×2, 89% Ti), 152 (×2, 94% Al), 152 (90% Ti), 181 (×2, 80% Al), 259 (79% Al), 271 (×2, 94% Ti), 271 (×2, 100% Ti), 322 (80% Al), 369 (100% Ti), 403 (79% Ti), 598 (90% C), 604 (90% C), 650 (×2, 89% C), 651 (×2, 89% C).", "Each element's frequency in cm⁻¹, if one of its atoms moved in every primitive cell, all in step, with the other atoms held, as a root mean square over sites and directions: Ti 272, Al 214 and C 601. That leaves out the forces between an atom and its own copies, the nearest 3.1 Å away, so an atom that moved alone could be far faster. The root mean square of all the frequencies at Γ, with the three acoustic ones as zero, is 373 cm⁻¹."]}, "run_times": {"this_calculation": ["Our DFT code, r²SCAN DFPT Γ-point phonons with their ground state (8 atoms, 1,024 k-points): 3.5 min on 16 vCPUs (AMD EPYC)."]}}